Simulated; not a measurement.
{"what": "the C 1s XPS line at a defect", "defect": "a dangling bond on C, backed by three Si (a C adatom on the hollow site)", "place": "0.4 Å into the amorphous SiO₂ from interface 1, the Si face, (0001), of 4H-SiC under SiO₂", "stack": "SiO₂ on the polar faces of 4H-SiC (model 3)", "series": ["XPS lines: the dangling bonds of one stack, in a stack of SiO₂ on the polar faces of 4H-SiC (model 3)"], "model": "The clean cell has 280 atoms and is 11.1 × 11.1 Å in the plane. It repeats 15 Å of 4H-SiC and 12 Å of amorphous SiO₂, with no vacuum. In the plane the 4H-SiC has r²SCAN's lattice constant (a = 3.078 Å). The film is one small, fully bonded network of about 2.2 g/cm³, which stands in for the glass. Interface 1 has 11 Si–O bonds to the film, with one C adatom on a hollow between three Si (the H3 site). Interface 2 has six C–Si and three C–O bonds to the film. The cell is one of 48 networks that were annealed by switching bonds under a model of springs, with eight H atoms on chosen sorts of site. The learned potential PET-MAD relaxed the lowest, and r²SCAN chose among eight for a low energy, a clean gap, a small field in the channel and a usual density. The cell was aged until 47 anneals and pushes with PET-MAD proposed nothing that r²SCAN put 0.01 eV lower. r²SCAN then relaxed its atoms and its period. A real interface has many local structures, and this is only one.", "method": "XPS binding energies by ΔSCF in VASP 6.6.1, with plane waves to 420 eV and PAW potentials, in the screened hybrid HSE06, the meta-GGA r²SCAN and the GGA PBEsol, each self-consistent. A binding energy is the total energy with one core electron taken from one atom, less the ground state's, with the atoms held. The valence electrons relax about the hole. The hole is spherical and has no spin, and the other core electrons are frozen, so there are no multiplets, spin–orbit splittings, satellites or widths. The structures were relaxed beforehand in our DFT code's HSE06. The runs have the one k-point (¼, ¼, ¼). The electron leaves the cell, and the hole's periodic images are removed by this study's own solution of Komsa and Pasquarello's model, with the layers' calculated optical permittivities. That leaves a lone hole at its nearest interface, with the thick layer on each side going on for ever, and with any layer of under 8.5 Å between them as it is. No layer has free carriers. The defect has the lowest form that a search found near its site, from starts that were built by rule or proposed by learned potentials. It's named as it was built, and its bonds show what it became. Only a few of the added and near atoms have a hole. Most near ones were picked for a bond to an added atom or for the largest change of their potential in our DFT code, so they aren't typical. Each charge has the spin that a search for lower electronic states found in our DFT code, and keeps it with the hole. Of the charges that stayed at the defect, those given are up to three that HSE06 has lowest as the Fermi level crosses the gap of 4H-SiC, with the one at its top, and the neutral one of a bare O vacancy. None under −4 was tried, and those over +4 only for some impurities and added protons. The defect's own images are removed by that model too, with static permittivities, and its cell is lined up with the clean stack at the far atoms. The PAW files are C, H, O and Si_GW. VASP's warning from BRMIX comes once, as a charged cell's run starts from neutral atoms' densities, and is harmless there. Where mixing didn't settle, a run went on by direct minimisation, and any error from FEXCP is that first try's.", "known_errors": "Against measurements, this study's HSE06 values (r²SCAN's at metals) were off on average by 0.32 eV (28.4%) in 55 shifts of atoms at interfaces or defects (with the right sign in 50 of the 51 of 0.3 eV or more), 0.33 eV (12.1%) in 16 shifts between layers (with the right sign in 16 of the 16 of 0.3 eV or more) and 0.42 eV (42% of a typical shift of 1 eV) in 38 lines counted from another element's or from a metal's Fermi level. Our marks are 25% with nine right signs in ten for each of the first two groups, and 0.5 eV for the third. By those, the first misses. Without GeO₂'s values, whose miss led us to change Ge's PAW file, the first group was 0.29 eV (26.6%) off, and the first misses. 49 more measured values have no calculated one. A measured peak's assignment to a bonding is itself often inferred, and some were measured on another shell, as Ga's and Ge's 3d. As a test of the frozen core, HSE06's shifts between gas molecules were set against all-electron ΔSCF in PySCF: C 1s was, on average over 6 shifts, 0.09 eV (2%) off, mostly too large. In r²SCAN, a cell of twice the area moved six shifts in three clean stacks by up to 0.04 eV (4% of a shift of 1 eV), and a 4 × 4 mesh of k-points by up to 0.01. A shift between two layers includes this model's interface dipole. Its error can only be judged from the band offsets, which have the functional's own error too. In our DFT code's HSE06 its barrier for holes from 4H-SiC into amorphous SiO₂, at its (0001) face, is 0.30 eV (11%) under the median of 4 laboratories' measurements, which span 1.1 eV. Over this study's defects the size checks average 0.02, 0.03 and 0.07 eV at charges 0, ±1 and ±2 (about 9, 3 and 6% of the initial-state changes), though far-reaching forms have none. At ±3 and ±4, where few have one, the correction for the defect's images averages 0.4 eV (25%). No higher charge has one, so those are the least sure. ", "notes": ["An unpaired electron splits the lines of the atoms that it lies on, and the values are of the mean.", "No value is given where it wasn't run, as r²SCAN's hole had drawn electrons into an empty level. That is so in HSE06 for C181 in charge +1 and C181 in charge 0.", "No value is given where the hole pulls an empty level under the filled ones, and draws electrons into it, which sudden photoemission need not do. That is so in r²SCAN and PBEsol for C181 in charge +1, C158 in charge +1 and C181 in charge 0.", "No value is given where a run didn't converge or gave no result. That is so in HSE06 for C158 in charge +1."], "conventions": "A shift is positive where the binding energy is higher, and counts from a layer's mean line in the clean stack: C 1s from that of the 4H-SiC. A mean line is that of the layer's regular inner atoms, with their mean initial state and the mean screening of up to three of them. A shift's initial-state part is that of the core's Kohn–Sham level in the ground state, and its final-state part is the rest, which comes from how the hole is screened. Each binding energy is calculated as a difference from the same line in a gas, and put on an absolute scale by the measured C 1s at 290.91 eV in CH₄ (as given in Huang, J. Chem. Theory Comput., 20, 7990, 2024). A shift uses no measured value. The valence edge of 4H-SiC is its bulk's, at the layer's middle in the clean stack, in each functional's own bands, and a crystal's includes spin–orbit coupling. Its distance from this cell's last filled level is our DFT code's, with r²SCAN's for PBEsol. A measurement from the Fermi level is higher by that level's height over the edge. An IAO charge is an atom's charge in our DFT code's intrinsic atomic orbitals, in HSE06, without the hole. Atoms keep their numbers in the clean stack. A depth counts from the plane that divides two layers, which an interface's own atoms can lie on either side of. Interface 1 is the Si face, (0001), of 4H-SiC under SiO₂. Interface 2 is the C face, (000-1), of 4H-SiC under SiO₂. Added atoms follow the last. A change is an atom's binding energy with the defect, less its own in the clean stack. Places in Å count from the defect's centre, with z across the layers. A size check is what a cell of twice the area, relaxed again, would add to a line's initial-state part, going by the potential at that atom in our DFT code's HSE06. The values don't include it.", "mean_lines_of_the_clean_stack": [{"line": "C 1s", "layer": "4H-SiC", "inner_atoms": 60, "of_which_a_hole_counts_in_the_mean": 1, "shift_eV": "the zero", "C 1s binding energy from the valence edge of 4H-SiC, eV": {"HSE06": 281.51, "r²SCAN": 281.83, "PBEsol": 282.28}, "standard_deviation_of_their_initial_state_shifts_in_PBEsol_eV": 0.09, "slope_of_the_layer's_initial_state_shifts_along_z_in_PBEsol_eV_per_nm": -0.14, "part of the line that is screening by the other layers, in the continuum model, eV": 0.04}], "the_same_atoms_in_the_clean_stack": [{"atom": "C181", "place": "0.5 Å into the amorphous SiO₂ from interface 1", "bonds_angstrom": {"H182": 1.084, "Si170": 1.985, "Si175": 1.987, "Si176": 1.995}, "iao_charge": -0.82, "C 1s shift, eV": {"HSE06": 0.0, "r²SCAN": 0.02, "PBEsol": -0.04}, "parts_of_PBEsol's_shift_eV": {"initial_state": 0.17, "final_state": -0.21}}, {"atom": "C158", "place": "1.5 Å into the 4H-SiC from interface 1", "bonds_angstrom": {"Si143": 1.813, "Si173": 1.836, "Si170": 1.862, "Si176": 1.863}, "iao_charge": -1.12, "C 1s shift, eV": {"HSE06": -0.6, "r²SCAN": -0.58, "PBEsol": -0.55}, "parts_of_PBEsol's_shift_eV": {"initial_state": -0.73, "final_state": 0.18}}], "with_the_defect": [{"charge": "+1", "net_spin_moment_mu_B": 0, "Fermi levels at which our DFT code's HSE06 has it lowest of the charges that stayed at the defect, in eV over the valence edge of 4H-SiC where that layer comes nearest, in a gap of 3.13 eV": [0.0, 0.15], "place": "0.3 Å into the amorphous SiO₂ from interface 1", "atoms_with_a_hole": [{"atom": "C181", "which": "0.0 Å from the defect's centre", "place": "0.3 Å into the amorphous SiO₂ from interface 1", "bonds_angstrom": {"Si170": 1.999, "Si175": 2.008, "Si176": 2.008}, "bond_angles_degrees": [91, 92, 93], "iao_charge": -0.42, "size_check_eV": -0.02}, {"atom": "C158", "which": "2.5 Å from the defect's centre", "place": "1.5 Å into the 4H-SiC from interface 1", "bonds_angstrom": {"Si143": 1.841, "Si173": 1.86, "Si176": 1.864, "Si170": 1.866}, "iao_charge": -1.06, "size_check_eV": 0.01}], "near_atoms_angstrom": {"C181": [0.0, 0.0, 0.0], "Si170": [-1.59, -0.47, -1.11], "Si175": [1.19, -1.15, -1.14], "Si176": [0.41, 1.62, -1.12], "C158": [-1.28, 1.23, -1.8], "C160": [1.74, 0.51, -1.78], "C157": [-0.44, -1.74, -1.83], "O254": [-2.27, 2.17, 0.54], "O271": [3.02, 1.08, 0.6], "O278": [-0.68, -3.17, 0.46], "O257": [-1.62, 1.08, 2.84], "Si173": [-2.53, 2.4, -1.05], "Si178": [3.37, 1.02, -1.02], "O277": [0.78, -2.55, 2.53], "Si169": [-0.83, -3.43, -1.14], "C154": [-3.39, -0.97, -1.49], "C159": [2.48, -2.46, -1.59]}, "PBEsol's initial-state changes of the near atoms' lines, with no hole, eV": {"C181 1s": 2.71, "Si170 2p": 0.74, "Si175 2p": 0.77, "Si176 2p": 0.77, "C158 1s": 1.02, "C160 1s": 0.99, "C157 1s": 0.93, "O254 1s": 0.38, "O271 1s": 0.39, "O278 1s": 0.42, "O257 1s": 0.25, "Si173 2p": 0.48, "Si178 2p": 0.49, "O277 1s": 0.27, "Si169 2p": 0.47, "C154 1s": 0.52, "C159 1s": 0.54}}, {"charge": "0", "net_spin_moment_mu_B": 1, "hirshfeld_spins_in_dft's_HSE06": {"C181": 0.7}, "Fermi levels at which our DFT code's HSE06 has it lowest of the charges that stayed at the defect, in eV over the valence edge of 4H-SiC where that layer comes nearest, in a gap of 3.13 eV": [0.16, 2.13], "place": "0.4 Å into the amorphous SiO₂ from interface 1", "atoms_with_a_hole": [{"atom": "C181", "which": "0.0 Å from the defect's centre", "place": "0.4 Å into the amorphous SiO₂ from interface 1", "bonds_angstrom": {"Si170": 1.964, "Si175": 1.967, "Si176": 1.973}, "bond_angles_degrees": [89, 89, 89], "iao_charge": -0.66, "size_check_eV": 0.0}, {"atom": "C158", "which": "2.6 Å from the defect's centre", "place": "1.5 Å into the 4H-SiC from interface 1", "bonds_angstrom": {"Si143": 1.816, "Si173": 1.836, "Si170": 1.867, "Si176": 1.868}, "iao_charge": -1.11, "C 1s shift, eV": {"HSE06": -0.54, "r²SCAN": -0.53, "PBEsol": -0.5}, "parts_of_PBEsol's_shift_eV": {"initial_state": -0.6, "final_state": 0.1}, "change_eV": {"HSE06": 0.05, "r²SCAN": 0.05, "PBEsol": 0.05}, "parts_of_PBEsol's_change_eV": {"initial_state": 0.13, "final_state": -0.08}, "size_check_eV": 0.0}], "near_atoms_angstrom": {"C181": [0.0, 0.0, 0.0], "Si170": [-1.53, -0.44, -1.15], "Si175": [1.14, -1.09, -1.18], "Si176": [0.38, 1.55, -1.16], "C158": [-1.31, 1.26, -1.9], "C160": [1.75, 0.52, -1.88], "C157": [-0.45, -1.74, -1.93], "O254": [-2.31, 2.21, 0.45], "O278": [-0.71, -3.19, 0.37], "O271": [3.06, 1.11, 0.5], "O257": [-1.65, 1.11, 2.76], "O277": [0.76, -2.55, 2.44], "Si173": [-2.53, 2.41, -1.16], "Si178": [3.36, 1.03, -1.13], "Si169": [-0.84, -3.41, -1.25], "C154": [-3.37, -0.95, -1.58], "C159": [2.45, -2.44, -1.67]}, "PBEsol's initial-state changes of the near atoms' lines, with no hole, eV": {"C181 1s": 0.68, "Si170 2p": 0.01, "Si175 2p": 0.02, "Si176 2p": 0.02, "C158 1s": 0.13, "C160 1s": 0.14, "C157 1s": 0.13, "O254 1s": -0.04, "O278 1s": -0.03, "O271 1s": -0.03, "O257 1s": -0.11, "O277 1s": -0.08, "Si173 2p": -0.01, "Si178 2p": 0.0, "Si169 2p": 0.0, "C154 1s": 0.01, "C159 1s": 0.01}}, {"charge": "−1", "net_spin_moment_mu_B": 0, "Fermi levels at which our DFT code's HSE06 has it lowest of the charges that stayed at the defect, in eV over the valence edge of 4H-SiC where that layer comes nearest, in a gap of 3.13 eV": [2.14, 3.13], "place": "0.4 Å into the amorphous SiO₂ from interface 1", "atoms_with_a_hole": [{"atom": "C181", "which": "0.0 Å from the defect's centre", "place": "0.4 Å into the amorphous SiO₂ from interface 1", "bonds_angstrom": {"Si175": 1.877, "Si170": 1.878, "Si176": 1.882}, "bond_angles_degrees": [88, 88, 89], "iao_charge": -1.0, "C 1s shift, eV": {"HSE06": -2.01, "r²SCAN": -1.94, "PBEsol": -1.8}, "parts_of_PBEsol's_shift_eV": {"initial_state": -1.2, "final_state": -0.6}, "change_eV": {"HSE06": -2.01, "r²SCAN": -1.96, "PBEsol": -1.75}, "parts_of_PBEsol's_change_eV": {"initial_state": -1.37, "final_state": -0.38}, "size_check_eV": 0.04}, {"atom": "C158", "which": "2.6 Å from the defect's centre", "place": "1.5 Å into the 4H-SiC from interface 1", "bonds_angstrom": {"Si143": 1.799, "Si173": 1.815, "Si170": 1.874, "Si176": 1.877}, "iao_charge": -1.14, "C 1s shift, eV": {"HSE06": -1.34, "r²SCAN": -1.3, "PBEsol": -1.21}, "parts_of_PBEsol's_shift_eV": {"initial_state": -1.34, "final_state": 0.13}, "change_eV": {"HSE06": -0.74, "r²SCAN": -0.72, "PBEsol": -0.66}, "parts_of_PBEsol's_change_eV": {"initial_state": -0.61, "final_state": -0.05}, "size_check_eV": 0.01}], "near_atoms_angstrom": {"C181": [0.0, 0.0, 0.0], "Si175": [1.08, -1.04, -1.13], "Si170": [-1.46, -0.42, -1.1], "Si176": [0.36, 1.48, -1.11], "C160": [1.77, 0.53, -1.89], "C158": [-1.34, 1.28, -1.9], "C157": [-0.46, -1.77, -1.92], "O254": [-2.36, 2.24, 0.45], "O278": [-0.74, -3.23, 0.37], "O271": [3.11, 1.14, 0.5], "O257": [-1.67, 1.13, 2.78], "O277": [0.75, -2.56, 2.45], "Si178": [3.36, 1.04, -1.14], "Si173": [-2.55, 2.41, -1.16], "Si169": [-0.85, -3.41, -1.25], "C159": [2.44, -2.43, -1.67], "C154": [-3.37, -0.95, -1.57]}, "PBEsol's initial-state changes of the near atoms' lines, with no hole, eV": {"C181 1s": -1.37, "Si175 2p": -0.87, "Si170 2p": -0.87, "Si176 2p": -0.87, "C160 1s": -0.62, "C158 1s": -0.61, "C157 1s": -0.62, "O254 1s": -0.53, "O278 1s": -0.53, "O271 1s": -0.51, "O257 1s": -0.53, "O277 1s": -0.48, "Si178 2p": -0.55, "Si173 2p": -0.55, "Si169 2p": -0.56, "C159 1s": -0.59, "C154 1s": -0.59}}], "agreement_of_the_functionals_on_the_changes": {"margin": 0.1, "all methods": {"on_each_atom's_sign": {"agree": 2, "disagree": 0, "too_close_to_tell": 1}, "on_each_pair's_order": {"agree": 3, "disagree": 0}}, "r²SCAN against HSE06": {"on_each_atom's_sign": {"agree": 2, "disagree": 0, "too_close_to_tell": 1}, "on_each_pair's_order": {"agree": 3, "disagree": 0}, "mean_difference": 0.0233, "mean_absolute_difference_as_percent_of_the_mean_size": 2.5, "mean_absolute_difference_in_changes_between_atoms_as_percent_of_their_mean_size": 2.4}, "PBEsol against HSE06": {"on_each_atom's_sign": {"agree": 2, "disagree": 0, "too_close_to_tell": 1}, "on_each_pair's_order": {"agree": 3, "disagree": 0}, "mean_difference": 0.113, "mean_absolute_difference_as_percent_of_the_mean_size": 12.1, "mean_absolute_difference_in_changes_between_atoms_as_percent_of_their_mean_size": 12.6}}, "median minutes for one hole on 32 CPUs, with each functional starting from the last one's orbitals": {"PBEsol": 4.3, "r²SCAN": 4.5, "HSE06": 17.9}, "run_times": ["single points of the ground state in VASP, in PBEsol, then r²SCAN, then HSE06, 4 runs (279 to 280 atoms): 1,972 to 3,099 s each on 32 vCPUs (AMD EPYC, Intel Xeon).", "single points with a core hole in VASP, in PBEsol, then r²SCAN, then HSE06, 7 runs (279 to 280 atoms): 1,102 to 4,147 s each on 32 vCPUs (AMD EPYC, Intel Xeon).", "single points with a core hole in VASP, in PBEsol, then r²SCAN, 2 runs (279 atoms): 1,641 to 2,011 s each on 32 vCPUs (AMD EPYC)."]}